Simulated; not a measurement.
{"formula": "BaSrAsI", "space_group": "R3m", "property": "band gap under pressure", "method": {"name": "r²SCAN+rVV10, from cells of slightly less and more volume with the shape and atoms relaxed, at 0 K", "program": "dft", "known_error": "In our tests of r²SCAN on nine mostly stiff crystals without moments, the gap's dE/d ln V was on average 1.0 eV from the measured one and its dE/dP 7 meV per GPa, though a soft crystal's error per GPa can be many times that."}, "notes": ["The slopes leave out spin–orbit coupling, which can change them.", "The remaining notes are on the crystal's structure and ground state.", "The gap in r²SCAN+rVV10 is typically 20 to 30% too narrow, by our tests."], "structure": {"cell": {"a": 4.695, "c": 24.042}, "sites": [["Ba", "3a", 0, 0, 0], ["Sr", "3a", 0, 0, 0.4684], ["As", "3a", 0, 0, 0.7383], ["I", "3a", 0, 0, 0.2295]], "relaxed_in": "r²SCAN+rVV10", "starting_structure": "a calculated one from the Open Quantum Materials Database"}, "values": {"gap_slope_with_pressure_meV_per_GPa": -93.1, "gap_slope_with_log_volume_eV": 2.71, "least_direct_gap_slope_with_log_volume_eV": 2.66, "hydrostatic_bulk_modulus_GPa": 29.1}, "ground_state": {"method": "r²SCAN+rVV10", "program": "dft", "energy_above_hull_meV_per_atom": 5, "band_gap_eV": 1.58, "band_gap_with_spin_orbit_eV": 1.5, "magnetic_order": "none"}, "notes_on_the_results": {"notes": ["With 2% less and more volume (steps of 0.02 in ln V), and the shape and atoms relaxed, the pressure changes by +0.61 and −0.55 GPa, which is a bulk modulus of 29.1 GPa. Each 1% of volume changes a by 0.29% and c by 0.41%.", "The r²SCAN+rVV10 gap changes by −55 meV when squeezed and by +53 meV when stretched, so dE/d ln V is 2.71 eV and dE/dP is −93.1 meV per GPa.", "The least direct gap changes by −54 meV when squeezed and by +52 meV when stretched, so its dE/d ln V is 2.66 eV and its dE/dP is −91.7 meV per GPa."]}, "run_times": {"this_property": ["r²SCAN+rVV10 relaxation in a fixed cell, 5 runs (4 atoms, 256 k-points): from 7 s (1 step) to 13 s (3 steps) on 4 vCPUs (AMD EPYC), summing to 55 s.", "r²SCAN+rVV10 single point with band energies, 3 runs (4 atoms, 64 k-points, bands at 26 k-points): 4 to 5 s each on 4 vCPUs (AMD EPYC), summing to 14 s.", "Together these used 4.6 vCPU-minutes."]}}